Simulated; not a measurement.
{"formula": "YCo2Rh2B4", "space_group": "P4_2mc", "property": "electric field gradients and quadrupole couplings", "method": {"name": "r²SCAN", "program": "dft", "known_error": "In our tests on 74 crystals, none a known magnet or with a U, 83 quadrupole couplings lay typically 10% from the measured ones, but small ones can be far off, and in four salts with nearly degenerate d orbitals Fe's Mössbauer splittings were mostly 1.6 to 3 times too large."}, "notes": ["The gradients are for atoms at rest. Vzz is the tensor's principal value of largest size. A coupling is the size of eQVzz/h, for the isotope's tabulated quadrupole moment Q (Stone, IAEA, INDC(NDS)-0833, 2021). A site's number counts its element's sites in the structure's order.", "The gradients are those of the magnetic state, whose order, uneven filling of the orbitals or slight distortion can give a site a gradient or an asymmetry that the structure's symmetry forbids. Where it makes a site's atoms differ, the largest is given. An NQR line leaves out the hyperfine field of that order, which would split it.", "The remaining notes are on the crystal's structure and ground state.", "r²SCAN puts the magnetic metals Cr, Fe and Co too low in energy beside many of their compounds, so one that has been made can seem unstable, most of all where that element is among its competing phases.", "r²SCAN can give a metal moments that are too large, or that the real one lacks, and can choose the wrong order."], "caution": "Some of these results are doubtful; see the notes after them.", "structure": {"cell": {"a": 5.196, "c": 7.164}, "sites": [["Y", "2c", 0, 0.5, 0], ["Co", "4d", 0.2536, 0, 0.145], ["Rh", "4e", 0.2465, 0.5, 0.3674], ["B", "4d", 0.1642, 0, 0.851], ["B", "4e", 0.3162, 0.5, 0.6646]], "relaxed_in": "r²SCAN", "starting_structure": "a calculated one from the Materials Project"}, "values": {"sites": {"Y": {"Vzz_1e21_V_per_m2": -4.98, "asymmetry": 0.54}, "Co": {"Vzz_1e21_V_per_m2": -1.65, "asymmetry": 0.05, "isotope": "59Co", "quadrupole_coupling_size_MHz": 16.7, "highest_NQR_line_MHz": 3.58}, "Rh": {"Vzz_1e21_V_per_m2": -3.15, "asymmetry": 0.75}, "B1": {"Vzz_1e21_V_per_m2": -0.66, "asymmetry": 0.26, "Vzz_axis": "at 16° to its shortest bond (to B)", "isotope": "11B", "quadrupole_coupling_size_MHz": 0.648, "highest_NQR_line_MHz": 0.328}, "B2": {"Vzz_1e21_V_per_m2": 0.44, "asymmetry": 0.74, "Vzz_axis": "at 45° to its shortest bond (to B)", "isotope": "11B", "quadrupole_coupling_size_MHz": 0.434, "highest_NQR_line_MHz": 0.236}}}, "ground_state": {"method": "r²SCAN", "program": "dft", "energy_above_hull_meV_per_atom": 81, "magnetic_order": "antiferromagnetic"}, "notes_on_the_results": {"notes": ["By Löwdin's projections, B1's p orbital along the axis of Vzz holds 0.92 electrons, and the two across it 0.88 each on average; B2's p orbital along the axis of Vzz holds 0.84 electrons, and the two across it 0.89 each on average. These counts move charge from anions to cations, so they compare only between sites with like neighbours, and to about 0.03 electron. In our tests an imbalance of under 0.2 electron followed the gradient poorly.", "At Y, Co and Rh, a coarser mesh of k-points may change the gradient by up to a quarter, or by 0.04 × 10²¹ V/m² where it is small.", "The remaining notes are on the crystal's structure and ground state.", "In its magnetic order, a distortion shifts atoms by up to 0.03 Å, which is averaged out in the structure that is given."]}, "run_times": {"this_property": ["r²SCAN single point with electric field gradients, 2 runs (36 atoms, spin-polarised): 82 s (128 k-points) and 4.6 min (245 k-points) on 16 vCPUs (Intel Xeon).", "r²SCAN single point (36 atoms, 256 k-points, spin-polarised): 3.0 min on 16 vCPUs (Intel Xeon).", "Together these used 2.4 vCPU-hours."]}}